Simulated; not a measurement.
{"formula": "Ca3Ni7Pt2", "space_group": "R-3m", "property": "plasma frequency and Fermi velocity", "method": {"name": "r²SCAN", "program": "The DFT code and BoltzTraP2 26.3.1", "known_error": "In our tests on 28 metals, its plasma frequencies missed the measured ones by 13% in the median and were mostly too high, most of all in the magnets Fe and FeSn, at 1.7 and 2.6 times the measured."}, "notes": ["BoltzTraP2 interpolated the bands from 290 irreducible k-points. The sums over the Fermi surface are at 300 K, without spin–orbit coupling. The plasma frequency is Drude's, unscreened. All electrons are taken to have one mean free path λ, which isn't calculated. Correlations that make electrons heavier are left out.", "These are the figures of the magnetic order that is given, and can change much with that order.", "The remaining notes are on the crystal's structure and ground state.", "r²SCAN can give a metal moments that are too large, or that the real one lacks, and can choose the wrong order."], "values": {"plasma_frequency_eV": 3.16, "rms_fermi_velocity_1e5_m_per_s": 3.1, "resistivity_times_mean_free_path_1e-16_ohm_m2": 17.3, "lowest_plasma_frequency_eV": 2.94, "highest_plasma_frequency_eV": 3.26, "resistivity_times_mean_free_path_along_best_axis_1e-16_ohm_m2": 16.0, "resistivity_times_mean_free_path_along_worst_axis_1e-16_ohm_m2": 20.6, "spin_polarisation_of_current_percent": 18}, "structure": {"cell": {"a": 5.047, "c": 24.769}, "sites": [["Ca", "3a", 0, 0, 0], ["Ca", "6c", 0, 0, 0.1405], ["Ni", "3b", 0, 0, 0.5], ["Ni", "18h", 0.1647, 0.8353, 0.4179], ["Pt", "6c", 0, 0, 0.3315]], "relaxed_in": "r²SCAN", "starting_structure": "a calculated one from the Open Quantum Materials Database"}, "ground_state": {"method": "r²SCAN", "program": "dft", "energy_above_hull_meV_per_atom": 118, "magnetic_order": "ferromagnetic"}, "notes_on_the_results": {"notes": ["The plasma frequency is 3.26 eV in the ab plane and 2.94 along c, with a root mean square of 3.16.", "The resistivity times λ is 16.0 × 10⁻¹⁶ Ω m² in the ab plane and 20.6 along c, with a harmonic mean of 17.3.", "The mean plasma frequency is 2.43 eV for the majority spin and 2.02 eV for the minority spin, which add in squares. In these sums the two spins have 0.15 and 0.46 states per eV and atom, with root-mean-square velocities of 4.81 and 2.28 × 10⁵ m/s. With one relaxation time, the current's spin polarisation is 18%, in favour of the majority spin."]}, "run_times": {"this_property": ["r²SCAN single point with band energies, 5 runs (12 atoms, 512 k-points, spin-polarised): from 24 s (bands at 58 k-points) to 88 s (bands at 290 k-points) on 16 vCPUs (Intel Xeon), summing to 4.8 min.", "BoltzTraP2, band interpolation and Boltzmann transport, 3 runs (12 atoms): from 7 s (18 bands, 58 irreducible k-points) to 9 s (18 bands, 132 irreducible k-points) on 4 vCPUs (AMD EPYC), summing to 24 s.", "Together these used 78 vCPU-minutes."]}}